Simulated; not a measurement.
{"series": "Core levels after adsorption of Pt(MeCp)Me3 on the close-packed faces of bare metals", "what_changes": "the metal", "about": "These values are gathered from the members' own records, and the series may have further members that aren't given here. A pair of members is compared in the methods that have both. The methods disagree on it if two put it in opposite orders, each by more than any stated margin, and it's otherwise too close to tell if one is within that margin. Signs are counted likewise. A percentage is null where the mean size is within the margin. Agreement between methods doesn't show that they're right.", "quantities": [{"quantity": "Pt 4f7/2 binding energy from the Fermi level, in eV", "methods_and_checks": ["Plane-wave PAW DFT in VASP 6.6.1, as the difference of total energies with and without a core hole, corrected on a surface for the hole's periodic images. Each functional takes the same structure, which r²SCAN+rVV10 in our DFT code relaxed, mostly from a learned potential's proposal. Each element's binding energies are tied to one measured line, so the functionals' agreement on their size shows little, and it's their changes between members that test them. The runs have a frozen core, and on our test molecules r²SCAN's 2p shifts of Al, Si, P and S were on average 6 to 7% larger than all-electron PySCF's, by up to 0.6 eV, and some metals' were off by as large a share or more. A small shift whose initial- and final-state parts nearly cancel can be off by a larger one. A member with unlike atoms of an element gives the sort that its note names. Unless the quantity names an element, that atom can be of another element from one member to the next, as the one that binds comes first. Outside metals each face has its own zero, its vacuum level, so a change of binding energy between faces includes that of their potentials, and spectra wouldn't show it as it stands. Members can differ in their site and coverage, and their own records have the known errors."], "members": [{"member": "bare Co(0001)", "note": "4f7/2 of Pt in Pt(MeCp)Me3, bonded to 7 C; its own record has a doubt; its sort is unchecked against measurements", "r²SCAN": 73.51, "RPBE": 73.22, "PBEsol": 73.09}, {"member": "bare Mo(110)", "note": "4f7/2 of Pt in Pt(MeCp)Me3, bonded to 4 C, and to 4 Mo of the surface; its own record has a doubt; its sort is unchecked against measurements", "r²SCAN": 72.9, "RPBE": 72.71, "PBEsol": 72.63}, {"member": "bare Ru(0001)", "note": "4f7/2 of Pt in Pt(MeCp)Me3, bonded to 4 C, and to 3 Ru of the surface; its own record has a doubt; its sort is unchecked against measurements", "r²SCAN": 72.32, "RPBE": 72.19, "PBEsol": 72.11}, {"member": "bare Rh(111)", "note": "4f7/2 of Pt in Pt(MeCp)Me3, bonded to 4 C, and to 3 Rh of the surface; its own record has a doubt; its sort is unchecked against measurements", "r²SCAN": 72.54, "RPBE": 72.36, "PBEsol": 72.25}, {"member": "bare W(110)", "note": "4f7/2 of Pt in Pt(MeCp)Me3, bonded to 4 C, and to 4 W of the surface; its own record has a doubt; its sort is unchecked against measurements", "r²SCAN": 73.08, "RPBE": 72.9, "PBEsol": 72.79}, {"member": "bare Ir(111)", "note": "4f7/2 of Pt in Pt(MeCp)Me3, bonded to 6 C; its own record has a doubt; its sort is unchecked against measurements", "r²SCAN": 73.31, "RPBE": 73.06, "PBEsol": 72.95}], "agreement": {"margin": 0.1, "all methods": {"on_each_member's_sign": {"agree": 6, "disagree": 0}, "on_each_pair's_order": {"agree": 15, "disagree": 0}}, "RPBE against r²SCAN": {"on_each_member's_sign": {"agree": 6, "disagree": 0}, "on_each_pair's_order": {"agree": 15, "disagree": 0}, "mean_difference": -0.203, "mean_absolute_difference_as_percent_of_the_mean_size": 0.3, "mean_absolute_difference_in_changes_between_members_as_percent_of_their_mean_size": 12.1}, "PBEsol against r²SCAN": {"on_each_member's_sign": {"agree": 6, "disagree": 0}, "on_each_pair's_order": {"agree": 15, "disagree": 0}, "mean_difference": -0.307, "mean_absolute_difference_as_percent_of_the_mean_size": 0.4, "mean_absolute_difference_in_changes_between_members_as_percent_of_their_mean_size": 15.6}}}, {"quantity": "shift from free Pt(MeCp)Me3's Pt bonded to 8 C, in eV", "methods_and_checks": ["Plane-wave PAW DFT in VASP 6.6.1, as the difference of total energies with and without a core hole, corrected on a surface for the hole's periodic images. Each functional takes the same structure, which r²SCAN+rVV10 in our DFT code relaxed, mostly from a learned potential's proposal. Each element's binding energies are tied to one measured line, so the functionals' agreement on their size shows little, and it's their changes between members that test them. The runs have a frozen core, and on our test molecules r²SCAN's 2p shifts of Al, Si, P and S were on average 6 to 7% larger than all-electron PySCF's, by up to 0.6 eV, and some metals' were off by as large a share or more. A small shift whose initial- and final-state parts nearly cancel can be off by a larger one. A member with unlike atoms of an element gives the sort that its note names. Unless the quantity names an element, that atom can be of another element from one member to the next, as the one that binds comes first. Outside metals each face has its own zero, its vacuum level, so a change of binding energy between faces includes that of their potentials, and spectra wouldn't show it as it stands. Members can differ in their site and coverage, and their own records have the known errors."], "members": [{"member": "bare Co(0001)", "note": "4f7/2 of Pt in Pt(MeCp)Me3, bonded to 7 C; counted from free Pt(MeCp)Me3's Pt bonded to 8 C; its own record has a doubt; its sort is unchecked against measurements", "r²SCAN": -0.47, "RPBE": -0.72, "PBEsol": -0.51}, {"member": "bare Mo(110)", "note": "4f7/2 of Pt in Pt(MeCp)Me3, bonded to 4 C, and to 4 Mo of the surface; counted from free Pt(MeCp)Me3's Pt bonded to 8 C; its own record has a doubt; its sort is unchecked against measurements", "r²SCAN": -1.46, "RPBE": -1.57, "PBEsol": -1.34}, {"member": "bare Ru(0001)", "note": "4f7/2 of Pt in Pt(MeCp)Me3, bonded to 4 C, and to 3 Ru of the surface; counted from free Pt(MeCp)Me3's Pt bonded to 8 C; its own record has a doubt; its sort is unchecked against measurements", "r²SCAN": -1.63, "RPBE": -1.67, "PBEsol": -1.42}, {"member": "bare Rh(111)", "note": "4f7/2 of Pt in Pt(MeCp)Me3, bonded to 4 C, and to 3 Rh of the surface; counted from free Pt(MeCp)Me3's Pt bonded to 8 C; its own record has a doubt; its sort is unchecked against measurements", "r²SCAN": -1.32, "RPBE": -1.4, "PBEsol": -1.17}, {"member": "bare W(110)", "note": "4f7/2 of Pt in Pt(MeCp)Me3, bonded to 4 C, and to 4 W of the surface; counted from free Pt(MeCp)Me3's Pt bonded to 8 C; its own record has a doubt; its sort is unchecked against measurements", "r²SCAN": -1.0, "RPBE": -1.14, "PBEsol": -0.99}, {"member": "bare Ir(111)", "note": "4f7/2 of Pt in Pt(MeCp)Me3, bonded to 6 C; counted from free Pt(MeCp)Me3's Pt bonded to 8 C; its own record has a doubt; its sort is unchecked against measurements", "r²SCAN": -0.12, "RPBE": -0.31, "PBEsol": -0.11}], "agreement": {"margin": 0.1, "all methods": {"on_each_member's_sign": {"agree": 6, "disagree": 0}, "on_each_pair's_order": {"agree": 14, "disagree": 0, "too_close_to_tell": 1}}, "RPBE against r²SCAN": {"on_each_member's_sign": {"agree": 6, "disagree": 0}, "on_each_pair's_order": {"agree": 14, "disagree": 0, "too_close_to_tell": 1}, "mean_difference": -0.135, "mean_absolute_difference_as_percent_of_the_mean_size": 13.5, "mean_absolute_difference_in_changes_between_members_as_percent_of_their_mean_size": 13.0}, "PBEsol against r²SCAN": {"on_each_member's_sign": {"agree": 6, "disagree": 0}, "on_each_pair's_order": {"agree": 14, "disagree": 0, "too_close_to_tell": 1}, "mean_difference": 0.0767, "mean_absolute_difference_as_percent_of_the_mean_size": 9.0, "mean_absolute_difference_in_changes_between_members_as_percent_of_their_mean_size": 16.4}}}, {"quantity": "C 1s binding energy from the Fermi level, in eV", "methods_and_checks": ["Plane-wave PAW DFT in VASP 6.6.1, as the difference of total energies with and without a core hole, corrected on a surface for the hole's periodic images. Each functional takes the same structure, which r²SCAN+rVV10 in our DFT code relaxed, mostly from a learned potential's proposal. Each element's binding energies are tied to one measured line, so the functionals' agreement on their size shows little, and it's their changes between members that test them. The runs have a frozen core, and on our test molecules r²SCAN's 2p shifts of Al, Si, P and S were on average 6 to 7% larger than all-electron PySCF's, by up to 0.6 eV, and some metals' were off by as large a share or more. A small shift whose initial- and final-state parts nearly cancel can be off by a larger one. A member with unlike atoms of an element gives the sort that its note names. Unless the quantity names an element, that atom can be of another element from one member to the next, as the one that binds comes first. Outside metals each face has its own zero, its vacuum level, so a change of binding energy between faces includes that of their potentials, and spectra wouldn't show it as it stands. Members can differ in their site and coverage, and their own records have the known errors."], "members": [{"member": "bare Co(0001)", "note": "1s of C in Pt(MeCp)Me3, bonded to H and 2 C, and to 3 Co of the surface; its sort is unchecked against measurements", "r²SCAN": 285.32, "RPBE": 285.3, "PBEsol": 285.36}, {"member": "bare Mo(110)", "note": "1s of C in Pt(MeCp)Me3, bonded to H and 2 C, and to 3 Mo of the surface; its own record has a doubt; its sort is unchecked against measurements", "r²SCAN": 284.47, "RPBE": 284.51, "PBEsol": 284.64}, {"member": "bare Ru(0001)", "note": "1s of C in Pt(MeCp)Me3, bonded to H and 2 C, and to 2 Ru of the surface; its own record has a doubt; its sort is unchecked against measurements", "r²SCAN": 284.31, "RPBE": 284.35, "PBEsol": 284.47}, {"member": "bare Rh(111)", "note": "1s of C in Pt(MeCp)Me3, bonded to H and 2 C, and to Rh of the surface; its own record has a doubt; its sort is unchecked against measurements", "r²SCAN": 283.74, "RPBE": 283.77, "PBEsol": 283.88}, {"member": "bare W(110)", "note": "1s of C in Pt(MeCp)Me3, bonded to H and 2 C, and to 3 W of the surface; its own record has a doubt; its sort is unchecked against measurements", "r²SCAN": 284.51, "RPBE": 284.58, "PBEsol": 284.7}, {"member": "bare Ir(111)", "note": "1s of C in Pt(MeCp)Me3, bonded to H, 2 C and Pt, and to Ir of the surface; its own record has a doubt; its sort is unchecked against measurements", "r²SCAN": 284.18, "RPBE": 284.27, "PBEsol": 284.37}], "agreement": {"margin": 0.1, "all methods": {"on_each_member's_sign": {"agree": 6, "disagree": 0}, "on_each_pair's_order": {"agree": 13, "disagree": 0, "too_close_to_tell": 2}}, "RPBE against r²SCAN": {"on_each_member's_sign": {"agree": 6, "disagree": 0}, "on_each_pair's_order": {"agree": 13, "disagree": 0, "too_close_to_tell": 2}, "mean_difference": 0.0417, "mean_absolute_difference_as_percent_of_the_mean_size": 0.0, "mean_absolute_difference_in_changes_between_members_as_percent_of_their_mean_size": 7.4}, "PBEsol against r²SCAN": {"on_each_member's_sign": {"agree": 6, "disagree": 0}, "on_each_pair's_order": {"agree": 13, "disagree": 0, "too_close_to_tell": 2}, "mean_difference": 0.148, "mean_absolute_difference_as_percent_of_the_mean_size": 0.1, "mean_absolute_difference_in_changes_between_members_as_percent_of_their_mean_size": 10.1}}}, {"quantity": "shift from free Pt(MeCp)Me3's C bonded to H, 2 C and Pt, in eV", "methods_and_checks": ["Plane-wave PAW DFT in VASP 6.6.1, as the difference of total energies with and without a core hole, corrected on a surface for the hole's periodic images. Each functional takes the same structure, which r²SCAN+rVV10 in our DFT code relaxed, mostly from a learned potential's proposal. Each element's binding energies are tied to one measured line, so the functionals' agreement on their size shows little, and it's their changes between members that test them. The runs have a frozen core, and on our test molecules r²SCAN's 2p shifts of Al, Si, P and S were on average 6 to 7% larger than all-electron PySCF's, by up to 0.6 eV, and some metals' were off by as large a share or more. A small shift whose initial- and final-state parts nearly cancel can be off by a larger one. A member with unlike atoms of an element gives the sort that its note names. Unless the quantity names an element, that atom can be of another element from one member to the next, as the one that binds comes first. Outside metals each face has its own zero, its vacuum level, so a change of binding energy between faces includes that of their potentials, and spectra wouldn't show it as it stands. Members can differ in their site and coverage, and their own records have the known errors."], "members": [{"member": "bare Co(0001)", "note": "1s of C in Pt(MeCp)Me3, bonded to H and 2 C, and to 3 Co of the surface; counted from free Pt(MeCp)Me3's C bonded to H, 2 C and Pt (the one at 290.20 eV in r²SCAN, 1.41, 1.43 and 2.33 Å from its heavy neighbours); its sort is unchecked against measurements", "r²SCAN": 0.14, "RPBE": -0.05, "PBEsol": 0.15}, {"member": "bare Mo(110)", "note": "1s of C in Pt(MeCp)Me3, bonded to H and 2 C, and to 3 Mo of the surface; counted from free Pt(MeCp)Me3's C bonded to H, 2 C and Pt (the one at 290.27 eV in r²SCAN, 1.41, 1.43 and 2.33 Å from its heavy neighbours); its own record has a doubt; its sort is unchecked against measurements", "r²SCAN": -1.17, "RPBE": -1.24, "PBEsol": -1.0}, {"member": "bare Ru(0001)", "note": "1s of C in Pt(MeCp)Me3, bonded to H and 2 C, and to 2 Ru of the surface; counted from free Pt(MeCp)Me3's C bonded to H, 2 C and Pt (the one at 290.01 eV in r²SCAN, 1.42, 1.43 and 2.33 Å from its heavy neighbours); its own record has a doubt; its sort is unchecked against measurements. Of its like atoms that share a line, only the one with the hole gives the shift. They differ in the gas, so a step to another member can include a change of atom.", "r²SCAN": -0.65, "RPBE": -0.74, "PBEsol": -0.5}, {"member": "bare Rh(111)", "note": "1s of C in Pt(MeCp)Me3, bonded to H and 2 C, and to Rh of the surface; counted from free Pt(MeCp)Me3's C bonded to H, 2 C and Pt (the one at 290.27 eV in r²SCAN, 1.41, 1.43 and 2.33 Å from its heavy neighbours); its own record has a doubt; its sort is unchecked against measurements. Of its like atoms that share a line, only the one with the hole gives the shift. They differ in the gas, so a step to another member can include a change of atom.", "r²SCAN": -1.39, "RPBE": -1.45, "PBEsol": -1.21}, {"member": "bare W(110)", "note": "1s of C in Pt(MeCp)Me3, bonded to H and 2 C, and to 3 W of the surface; counted from free Pt(MeCp)Me3's C bonded to H, 2 C and Pt (the one at 290.27 eV in r²SCAN, 1.41, 1.43 and 2.33 Å from its heavy neighbours); its own record has a doubt; its sort is unchecked against measurements", "r²SCAN": -0.84, "RPBE": -0.93, "PBEsol": -0.76}, {"member": "bare Ir(111)", "note": "1s of C in Pt(MeCp)Me3, bonded to H, 2 C and Pt, and to Ir of the surface; counted from free Pt(MeCp)Me3's C bonded to H, 2 C and Pt (the one at 290.20 eV in r²SCAN, 1.41, 1.43 and 2.33 Å from its heavy neighbours); its own record has a doubt; its sort is unchecked against measurements", "r²SCAN": -0.45, "RPBE": -0.51, "PBEsol": -0.3}], "agreement": {"margin": 0.1, "all methods": {"on_each_member's_sign": {"agree": 5, "disagree": 0, "too_close_to_tell": 1}, "on_each_pair's_order": {"agree": 15, "disagree": 0}}, "RPBE against r²SCAN": {"on_each_member's_sign": {"agree": 5, "disagree": 0, "too_close_to_tell": 1}, "on_each_pair's_order": {"agree": 15, "disagree": 0}, "mean_difference": -0.0933, "mean_absolute_difference_as_percent_of_the_mean_size": 12.1, "mean_absolute_difference_in_changes_between_members_as_percent_of_their_mean_size": 7.6}, "PBEsol against r²SCAN": {"on_each_member's_sign": {"agree": 6, "disagree": 0}, "on_each_pair's_order": {"agree": 15, "disagree": 0}, "mean_difference": 0.123, "mean_absolute_difference_as_percent_of_the_mean_size": 15.9, "mean_absolute_difference_in_changes_between_members_as_percent_of_their_mean_size": 11.2}}}, {"quantity": "shift from free Pt(MeCp)Me3's C bonded to 3 C and Pt, in eV", "methods_and_checks": ["Plane-wave PAW DFT in VASP 6.6.1, as the difference of total energies with and without a core hole, corrected on a surface for the hole's periodic images. Each functional takes the same structure, which r²SCAN+rVV10 in our DFT code relaxed, mostly from a learned potential's proposal. Each element's binding energies are tied to one measured line, so the functionals' agreement on their size shows little, and it's their changes between members that test them. The runs have a frozen core, and on our test molecules r²SCAN's 2p shifts of Al, Si, P and S were on average 6 to 7% larger than all-electron PySCF's, by up to 0.6 eV, and some metals' were off by as large a share or more. A small shift whose initial- and final-state parts nearly cancel can be off by a larger one. A member with unlike atoms of an element gives the sort that its note names. Unless the quantity names an element, that atom can be of another element from one member to the next, as the one that binds comes first. Outside metals each face has its own zero, its vacuum level, so a change of binding energy between faces includes that of their potentials, and spectra wouldn't show it as it stands. Members can differ in their site and coverage, and their own records have the known errors."], "members": [{"member": "bare Co(0001)", "note": "1s of C in Pt(MeCp)Me3, bonded to 3 C and Pt; counted from free Pt(MeCp)Me3's C bonded to 3 C and Pt; its sort is unchecked against measurements", "r²SCAN": -0.36, "RPBE": -0.58, "PBEsol": -0.41}, {"member": "bare Mo(110)", "note": "1s of C in Pt(MeCp)Me3, bonded to 3 C, and to Mo of the surface; counted from free Pt(MeCp)Me3's C bonded to 3 C and Pt; its own record has a doubt; its sort is unchecked against measurements", "r²SCAN": -1.21, "RPBE": -1.33, "PBEsol": -1.12}, {"member": "bare Ru(0001)", "note": "1s of C in Pt(MeCp)Me3, bonded to 3 C; counted from free Pt(MeCp)Me3's C bonded to 3 C and Pt; its own record has a doubt; its sort is unchecked against measurements", "r²SCAN": -1.4, "RPBE": -1.52, "PBEsol": -1.32}, {"member": "bare Rh(111)", "note": "1s of C in Pt(MeCp)Me3, bonded to 3 C, and to Rh of the surface; counted from free Pt(MeCp)Me3's C bonded to 3 C and Pt; its own record has a doubt; its sort is unchecked against measurements", "r²SCAN": -1.82, "RPBE": -1.82, "PBEsol": -1.58}, {"member": "bare W(110)", "note": "1s of C in Pt(MeCp)Me3, bonded to 3 C, and to W of the surface; counted from free Pt(MeCp)Me3's C bonded to 3 C and Pt; its own record has a doubt; its sort is unchecked against measurements", "r²SCAN": -1.01, "RPBE": -1.16, "PBEsol": -1.0}, {"member": "bare Ir(111)", "note": "1s of C in Pt(MeCp)Me3, bonded to 3 C and Pt; counted from free Pt(MeCp)Me3's C bonded to 3 C and Pt; its own record has a doubt; its sort is unchecked against measurements", "r²SCAN": -0.44, "RPBE": -0.58, "PBEsol": -0.4}], "agreement": {"margin": 0.1, "all methods": {"on_each_member's_sign": {"agree": 6, "disagree": 0}, "on_each_pair's_order": {"agree": 14, "disagree": 0, "too_close_to_tell": 1}}, "RPBE against r²SCAN": {"on_each_member's_sign": {"agree": 6, "disagree": 0}, "on_each_pair's_order": {"agree": 14, "disagree": 0, "too_close_to_tell": 1}, "mean_difference": -0.125, "mean_absolute_difference_as_percent_of_the_mean_size": 12.0, "mean_absolute_difference_in_changes_between_members_as_percent_of_their_mean_size": 11.7}, "PBEsol against r²SCAN": {"on_each_member's_sign": {"agree": 6, "disagree": 0}, "on_each_pair's_order": {"agree": 14, "disagree": 0, "too_close_to_tell": 1}, "mean_difference": 0.0683, "mean_absolute_difference_as_percent_of_the_mean_size": 8.2, "mean_absolute_difference_in_changes_between_members_as_percent_of_their_mean_size": 16.7}}}, {"quantity": "shift from free Pt(MeCp)Me3's C bonded to 3 H and Pt, in eV", "methods_and_checks": ["Plane-wave PAW DFT in VASP 6.6.1, as the difference of total energies with and without a core hole, corrected on a surface for the hole's periodic images. Each functional takes the same structure, which r²SCAN+rVV10 in our DFT code relaxed, mostly from a learned potential's proposal. Each element's binding energies are tied to one measured line, so the functionals' agreement on their size shows little, and it's their changes between members that test them. The runs have a frozen core, and on our test molecules r²SCAN's 2p shifts of Al, Si, P and S were on average 6 to 7% larger than all-electron PySCF's, by up to 0.6 eV, and some metals' were off by as large a share or more. A small shift whose initial- and final-state parts nearly cancel can be off by a larger one. A member with unlike atoms of an element gives the sort that its note names. Unless the quantity names an element, that atom can be of another element from one member to the next, as the one that binds comes first. Outside metals each face has its own zero, its vacuum level, so a change of binding energy between faces includes that of their potentials, and spectra wouldn't show it as it stands. Members can differ in their site and coverage, and their own records have the known errors."], "members": [{"member": "bare Co(0001)", "note": "1s of C in Pt(MeCp)Me3, bonded to 3 H and Pt; counted from free Pt(MeCp)Me3's C bonded to 3 H and Pt; its own record has a doubt; its sort is unchecked against measurements. With a hole in every cell the work function is under 2 eV, so the species probably draws too many electrons.", "r²SCAN": 0.06, "RPBE": -0.19, "PBEsol": -0.01}, {"member": "bare Mo(110)", "note": "1s of C in Pt(MeCp)Me3, bonded to 3 H and Pt, and to Mo of the surface; counted from free Pt(MeCp)Me3's C bonded to 3 H and Pt; its own record has a doubt; its sort is unchecked against measurements", "r²SCAN": -0.65, "RPBE": -0.78, "PBEsol": -0.57}, {"member": "bare Ru(0001)", "note": "1s of C in Pt(MeCp)Me3, bonded to 3 H and Pt; counted from free Pt(MeCp)Me3's C bonded to 3 H and Pt; its own record has a doubt; its sort is unchecked against measurements", "r²SCAN": -0.97, "RPBE": -1.08, "PBEsol": -0.87}, {"member": "bare Rh(111)", "note": "1s of C in Pt(MeCp)Me3, bonded to 3 H and Pt, and to Rh of the surface; counted from free Pt(MeCp)Me3's C bonded to 3 H and Pt; its own record has a doubt; its sort is unchecked against measurements", "r²SCAN": -0.78, "RPBE": -0.86, "PBEsol": -0.61}, {"member": "bare W(110)", "note": "1s of C in Pt(MeCp)Me3, bonded to 3 H and Pt, and to W of the surface; counted from free Pt(MeCp)Me3's C bonded to 3 H and Pt; its own record has a doubt; its sort is unchecked against measurements", "r²SCAN": -0.82, "RPBE": -0.95, "PBEsol": -0.79}, {"member": "bare Ir(111)", "note": "1s of C in Pt(MeCp)Me3, bonded to 3 H and Pt; the mean of 1 at 0.34 and 2 at 0.66 in r²SCAN; counted from free Pt(MeCp)Me3's C bonded to 3 H and Pt; its own record has a doubt; its sort is unchecked against measurements", "r²SCAN": 0.55, "RPBE": 0.35, "PBEsol": 0.52}], "agreement": {"margin": 0.1, "all methods": {"on_each_member's_sign": {"agree": 5, "disagree": 0, "too_close_to_tell": 1}, "on_each_pair's_order": {"agree": 12, "disagree": 0, "too_close_to_tell": 3}}, "RPBE against r²SCAN": {"on_each_member's_sign": {"agree": 5, "disagree": 0, "too_close_to_tell": 1}, "on_each_pair's_order": {"agree": 13, "disagree": 0, "too_close_to_tell": 2}, "mean_difference": -0.15, "mean_absolute_difference_as_percent_of_the_mean_size": 23.5, "mean_absolute_difference_in_changes_between_members_as_percent_of_their_mean_size": 10.8}, "PBEsol against r²SCAN": {"on_each_member's_sign": {"agree": 5, "disagree": 0, "too_close_to_tell": 1}, "on_each_pair's_order": {"agree": 12, "disagree": 0, "too_close_to_tell": 3}, "mean_difference": 0.0467, "mean_absolute_difference_as_percent_of_the_mean_size": 12.5, "mean_absolute_difference_in_changes_between_members_as_percent_of_their_mean_size": 15.8}}}, {"quantity": "shift from free Pt(MeCp)Me3's C bonded to 3 H and C, in eV", "methods_and_checks": ["Plane-wave PAW DFT in VASP 6.6.1, as the difference of total energies with and without a core hole, corrected on a surface for the hole's periodic images. Each functional takes the same structure, which r²SCAN+rVV10 in our DFT code relaxed, mostly from a learned potential's proposal. Each element's binding energies are tied to one measured line, so the functionals' agreement on their size shows little, and it's their changes between members that test them. The runs have a frozen core, and on our test molecules r²SCAN's 2p shifts of Al, Si, P and S were on average 6 to 7% larger than all-electron PySCF's, by up to 0.6 eV, and some metals' were off by as large a share or more. A small shift whose initial- and final-state parts nearly cancel can be off by a larger one. A member with unlike atoms of an element gives the sort that its note names. Unless the quantity names an element, that atom can be of another element from one member to the next, as the one that binds comes first. Outside metals each face has its own zero, its vacuum level, so a change of binding energy between faces includes that of their potentials, and spectra wouldn't show it as it stands. Members can differ in their site and coverage, and their own records have the known errors."], "members": [{"member": "bare Co(0001)", "note": "1s of C in Pt(MeCp)Me3, bonded to 3 H and C; counted from free Pt(MeCp)Me3's C bonded to 3 H and C; its sort is unchecked against measurements", "r²SCAN": -0.62, "RPBE": -0.81, "PBEsol": -0.66}, {"member": "bare Mo(110)", "note": "1s of C in Pt(MeCp)Me3, bonded to 3 H and C; counted from free Pt(MeCp)Me3's C bonded to 3 H and C; its own record has a doubt; its sort is unchecked against measurements", "r²SCAN": -1.13, "RPBE": -1.29, "PBEsol": -1.11}, {"member": "bare Ru(0001)", "note": "1s of C in Pt(MeCp)Me3, bonded to 3 H and C; counted from free Pt(MeCp)Me3's C bonded to 3 H and C; its own record has a doubt; its sort is unchecked against measurements", "r²SCAN": -1.1, "RPBE": -1.22, "PBEsol": -1.05}, {"member": "bare Rh(111)", "note": "1s of C in Pt(MeCp)Me3, bonded to 3 H and C; counted from free Pt(MeCp)Me3's C bonded to 3 H and C; its own record has a doubt; its sort is unchecked against measurements", "r²SCAN": -1.65, "RPBE": -1.74, "PBEsol": -1.55}, {"member": "bare W(110)", "note": "1s of C in Pt(MeCp)Me3, bonded to 3 H and C; counted from free Pt(MeCp)Me3's C bonded to 3 H and C; its own record has a doubt; its sort is unchecked against measurements", "r²SCAN": -1.04, "RPBE": -1.22, "PBEsol": -1.09}, {"member": "bare Ir(111)", "note": "1s of C in Pt(MeCp)Me3, bonded to 3 H and C; counted from free Pt(MeCp)Me3's C bonded to 3 H and C; its own record has a doubt; its sort is unchecked against measurements", "r²SCAN": -0.58, "RPBE": -0.72, "PBEsol": -0.58}], "agreement": {"margin": 0.1, "all methods": {"on_each_member's_sign": {"agree": 6, "disagree": 0}, "on_each_pair's_order": {"agree": 11, "disagree": 0, "too_close_to_tell": 4}}, "RPBE against r²SCAN": {"on_each_member's_sign": {"agree": 6, "disagree": 0}, "on_each_pair's_order": {"agree": 11, "disagree": 0, "too_close_to_tell": 4}, "mean_difference": -0.147, "mean_absolute_difference_as_percent_of_the_mean_size": 14.4, "mean_absolute_difference_in_changes_between_members_as_percent_of_their_mean_size": 10.1}, "PBEsol against r²SCAN": {"on_each_member's_sign": {"agree": 6, "disagree": 0}, "on_each_pair's_order": {"agree": 11, "disagree": 0, "too_close_to_tell": 4}, "mean_difference": 0.0133, "mean_absolute_difference_as_percent_of_the_mean_size": 4.2, "mean_absolute_difference_in_changes_between_members_as_percent_of_their_mean_size": 15.0}}}, {"quantity": "shift from the substrate's own line, of a surface atom that the species has changed, in eV", "methods_and_checks": ["Plane-wave PAW DFT in VASP 6.6.1, as the difference of total energies with and without a core hole, corrected on a surface for the hole's periodic images. Each functional takes the same structure, which r²SCAN+rVV10 in our DFT code relaxed, mostly from a learned potential's proposal. Each element's binding energies are tied to one measured line, so the functionals' agreement on their size shows little, and it's their changes between members that test them. The runs have a frozen core, and on our test molecules r²SCAN's 2p shifts of Al, Si, P and S were on average 6 to 7% larger than all-electron PySCF's, by up to 0.6 eV, and some metals' were off by as large a share or more. A small shift whose initial- and final-state parts nearly cancel can be off by a larger one. A member with unlike atoms of an element gives the sort that its note names. Unless the quantity names an element, that atom can be of another element from one member to the next, as the one that binds comes first. Outside metals each face has its own zero, its vacuum level, so a change of binding energy between faces includes that of their potentials, and spectra wouldn't show it as it stands. Members can differ in their site and coverage, and their own records have the known errors."], "members": [{"member": "bare Co(0001)", "note": "2p3/2 of surface Co bonded to 9 Co, and to 2 C of the species; its own record has a doubt; its sort is unchecked against measurements", "r²SCAN": -0.15, "RPBE": -0.16, "PBEsol": -0.16}, {"member": "bare Mo(110)", "note": "3d5/2 of surface Mo bonded to 10 Mo, and to 2 C of the species; its own record has a doubt; its sort is unchecked against measurements", "r²SCAN": -0.15, "RPBE": -0.17, "PBEsol": -0.16}, {"member": "bare Ru(0001)", "note": "3d5/2 of surface Ru bonded to 9 Ru, and to 2 C of the species; its own record has a doubt; its sort is unchecked against measurements", "r²SCAN": -0.25, "RPBE": -0.23, "PBEsol": -0.21}, {"member": "bare Rh(111)", "note": "3d5/2 of surface Rh bonded to 9 Rh, and to C of the species; its own record has a doubt; its sort is unchecked against measurements", "r²SCAN": -0.31, "RPBE": -0.32, "PBEsol": -0.32}, {"member": "bare W(110)", "note": "4f7/2 of surface W bonded to 10 W, and to 2 C of the species; its own record has a doubt; its sort is unchecked against measurements", "r²SCAN": -0.23, "RPBE": -0.22, "PBEsol": -0.22}, {"member": "bare Ir(111)", "note": "4f7/2 of surface Ir bonded to 9 Ir, and to C of the species; its own record has a doubt; its sort is unchecked against measurements", "r²SCAN": -0.32, "RPBE": -0.31, "PBEsol": -0.31}], "agreement": {"margin": 0.1, "all methods": {"on_each_member's_sign": {"agree": 6, "disagree": 0}, "on_each_pair's_order": {"agree": 4, "disagree": 0, "too_close_to_tell": 11}}, "RPBE against r²SCAN": {"on_each_member's_sign": {"agree": 6, "disagree": 0}, "on_each_pair's_order": {"agree": 4, "disagree": 0, "too_close_to_tell": 11}, "mean_difference": 0.0, "mean_absolute_difference_as_percent_of_the_mean_size": 5.7, "mean_absolute_difference_in_changes_between_members_as_percent_of_their_mean_size": null}, "PBEsol against r²SCAN": {"on_each_member's_sign": {"agree": 6, "disagree": 0}, "on_each_pair's_order": {"agree": 4, "disagree": 0, "too_close_to_tell": 11}, "mean_difference": 0.005, "mean_absolute_difference_as_percent_of_the_mean_size": 6.4, "mean_absolute_difference_in_changes_between_members_as_percent_of_their_mean_size": null}}}]}